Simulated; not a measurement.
{"formula": "BaZnSb2", "space_group": "Pnma", "property": "electric field gradients and quadrupole couplings", "method": {"name": "r²SCAN+rVV10", "program": "dft", "known_error": "In our tests on 74 crystals, 83 quadrupole couplings of various elements lay typically 10% from the measured ones, and within 25% four times in five, though small ones can be far off."}, "notes": ["The gradients are for atoms at rest. Vzz is the tensor's principal value of largest size. A coupling is the size of eQVzz/h, for the isotope's tabulated quadrupole moment Q (Stone, IAEA, INDC(NDS)-0833, 2021). A site's number counts its element's sites in the structure's order.", "Spin–orbit coupling is left out, which can move the gradients at and beside Sb. In our tests it moved some heavy elements' by next to nothing, and Bi's in Bi₂Se₃ by over half."], "caution": "Some of these results are doubtful; see the notes after them.", "values": {"sites": {"Ba": {"Vzz_1e21_V_per_m2": -0.99, "asymmetry": 0.51, "isotope": "137Ba", "quadrupole_coupling_size_MHz": 5.63, "highest_NQR_line_MHz": 2.94}, "Zn": {"Vzz_1e21_V_per_m2": -1.19, "asymmetry": 0.68, "isotope": "67Zn", "quadrupole_coupling_size_MHz": 3.52, "highest_NQR_line_MHz": 0.98}, "Sb1": {"Vzz_1e21_V_per_m2": -45.5, "asymmetry": 0.2, "Vzz_axis": "along a", "isotope": "121Sb", "quadrupole_coupling_size_MHz": 597, "highest_NQR_line_MHz": 178}, "Sb2": {"Vzz_1e21_V_per_m2": -2.71, "asymmetry": 0.83, "Vzz_axis": "along a", "isotope": "121Sb", "quadrupole_coupling_size_MHz": 35.5, "highest_NQR_line_MHz": 9.66}}}, "structure": {"cell": {"a": 23.823, "b": 4.45, "c": 4.532}, "sites": [["Ba", "4c", 0.1178, 0.25, 0.2214], ["Zn", "4c", 0.2502, 0.25, 0.7201], ["Sb", "4c", 0.0017, 0.25, 0.71], ["Sb", "4c", 0.3167, 0.25, 0.2199]], "relaxed_in": "r²SCAN+rVV10", "starting_structure": "a guess, made by putting other elements into another crystal's structure, and relaxing or resizing it with learned potentials"}, "ground_state": {"method": "r²SCAN+rVV10", "program": "dft", "energy_above_hull_meV_per_atom": 0, "magnetic_order": "none"}, "notes_on_the_results": {"notes": ["By Löwdin's projections, Sb1's p orbital along the axis of Vzz holds 1.45 electrons, and the two across it 0.98 each on average; Sb2's p orbital along the axis of Vzz holds 1.47 electrons, and the two across it 1.41 each on average. These counts move charge from anions to cations, so they compare only between sites with like neighbours, and to about 0.03 electron. In our tests such counts followed large changes of a gradient, but not always those of about 10%.", "At Ba and Zn, a coarser mesh of k-points may change the gradient by up to a quarter, or by 0.04 × 10²¹ V/m² where it is small.", "Where the asymmetry is near 1, Vzz's sign and axis say little."]}, "run_times": {"this_property": ["r²SCAN+rVV10 single point with electric field gradients, 2 runs (16 atoms): 16 s (216 k-points) and 31 s (396 k-points) on 16 vCPUs (AMD EPYC).", "r²SCAN+rVV10 single point (16 atoms, 216 k-points): 26 s on 16 vCPUs (AMD EPYC).", "Together these used 19 vCPU-minutes."]}}